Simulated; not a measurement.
{"formula": "Ca2GeN2", "space_group": "Cmce", "property": "relaxed structure and formation energy", "method": {"name": "r²SCAN", "program": "dft", "known_error": "On compounds other than oxides and halides in our tests, it missed measured formation enthalpies by 0.06 eV per atom and volumes by 1.6% on average. Its competing phases and elements may have used any of our builds. Put on one zero, their energies agreed within 0.13 meV per atom in nine of ten, but about one magnetic run in fifty ended in another state."}, "notes": ["A learned potential took the relaxation's first steps, and DFT finished it. No distortion of lower symmetry was looked for, except any that an order of spins or orbitals brings, so the crystal may be unstable against one.", "The hull is built from a list of measured and predicted phases of these elements, in the same method. Most of those were relaxed by a learned potential and then loosely by DFT, which in a few left the potential's cell as it was.", "A label such as Ca1 counts that element's sites, in the structure's order.", "The formation energy is relative to fcc Ca, diamond Ge and N₂ molecules."], "caution": "Some of these results are doubtful; see the notes after them.", "values": {"formation_energy_eV_per_atom": -0.964, "energy_above_hull_meV_per_atom": 6, "cohesive_energy_eV_per_atom": 4.49, "band_gap_eV": 0.0, "states_at_fermi_level_per_eV_per_atom": 0.04, "unenhanced_sommerfeld_coefficient_mJ_per_K2_per_mol_of_atoms": 0.09, "density_g_per_cm3": 3.83, "volume_Å3_per_atom": 15.69, "magnetic_order": "none", "dimensions_of_bonding": 3, "is_polar": false, "nearest_neighbours_Å": {"Ge–N": 1.85, "Ca–N": 2.39}, "neighbours": {"Ca1": "5 N at 2.39 to 2.58 Å", "Ca2": "5 N (1 at 2.39, 3 at 2.52 and 1 at 2.54 Å) [CaN₅ square pyramid]", "Ge": "2 N at 1.85 and 1.88 Å (112° apart)", "N1": "1 Ge at 1.88 Å and 5 Ca at 2.39 to 2.54 Å", "N2": "1 Ge at 1.85 Å and 5 Ca (1 at 2.39, 3 at 2.52 and 1 at 2.58 Å)"}, "shortest_distances_of_other_pairs_Å": {"Ca–Ge": 2.92, "Ge–Ge": 2.93, "Ca–Ca": 3.32}, "lowest_mixture_of_other_formulas": [{"formula": "Ca3GeN3", "space_group": "R-3", "share_of_atoms": 0.8, "formation_energy_eV_per_atom": -0.987, "structure_is_from": "OQMD"}, {"formula": "CaGeN2", "space_group": "Pca2_1", "share_of_atoms": 0.114, "formation_energy_eV_per_atom": -0.807, "structure_is_from": "our own calculations"}, {"formula": "CaGe2", "space_group": "R-3m", "share_of_atoms": 0.086, "formation_energy_eV_per_atom": -0.56, "structure_is_from": "the Materials Project"}], "energy_above_that_mixture_meV_per_atom": -34}, "structure": {"cell": {"a": 5.025, "b": 10.839, "c": 11.519}, "sites": [["Ca", "8f", 0, 0.045, 0.1409], ["Ca", "8f", 0, 0.1424, 0.5536], ["Ge", "8f", 0, 0.2397, 0.3154], ["N", "8f", 0, 0.0721, 0.3573], ["N", "8f", 0, 0.157, 0.9429]], "relaxed_in": "r²SCAN", "before_relaxation": {"source": "a guess, made by putting other elements into another crystal's structure, and relaxing or resizing it with learned potentials", "space_group": "Cmce", "cell": {"a": 5.02, "b": 10.814, "c": 11.498}, "sites": [["Ca", "8f", 0, 0.0456, 0.1402], ["Ca", "8f", 0, 0.1421, 0.5544], ["Ge", "8f", 0, 0.24, 0.3152], ["N", "8f", 0, 0.0721, 0.3573], ["N", "8f", 0, 0.1566, 0.9427]]}}, "notes_on_the_results": {"notes": ["The states at the Fermi level are averaged over about 0.1 eV. Its bands overlap so little that this average may be what gives it most of them, so they and the Sommerfeld coefficient are only rough.", "Through its 5 N, each Ca shares edges with 7 Ca, and corners with 6 Ca (Ca–N–Ca 88 to 173°). That count leaves out Ge.", "The crystal lies 6 meV per atom above another structure of this formula, one from the Materials Project in space group P4_2/mbc. That structure has a formation energy of −0.970 eV per atom and 15.6 Å³ per atom, and is listed with 40 atoms in its primitive cell. On its own mesh of k-points, that structure's gap is zero in r²SCAN. The Materials Project or the COD lists a sample in that space group.", "The relaxed crystal is itself among the listed phases, one built by analogy with a form of Sr₂GeN₂.", "No moments survive from a start with parallel spins.", "It has no gap, as the valence and conduction bands overlap, by at least 0.05 eV.", "Its bands, in r²SCAN, touch or overlap only slightly, and that functional can close a real gap."]}, "run_times": {"relaxation_and_ground_state": ["The learned potential PET-MAD, first guess at the structure, which DFT may not use (20 atoms): 8 s on 4 vCPUs (AMD EPYC).", "r²SCAN single point, 4 runs (20 atoms): from 10 s (48 k-points, light settings) to 24 s (144 k-points) on 4 vCPUs (AMD EPYC), summing to 75 s.", "r²SCAN single point (20 atoms, 320 k-points): 12 s on 16 vCPUs (AMD EPYC).", "r²SCAN relaxation (20 atoms, 80 k-points, 5 steps): 12 s on 16 vCPUs (AMD EPYC).", "r²SCAN single point with band energies, 4 runs (20 atoms, 180 k-points): from 13 s (bands at 39 k-points) to 27 s (bands at 411 k-points) on 16 vCPUs (AMD EPYC), summing to 75 s.", "Together these used 32 vCPU-minutes."]}}